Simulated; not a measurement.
{"formula": "Ca4GeSb", "space_group": "C2/c", "property": "Mössbauer parameters", "of": {"nucleus": "121Sb"}, "method": {"name": "r²SCAN", "program": "dft", "known_error": "These runs use the DFT code's usual PAW data, as the ground state did."}, "notes": ["The parameters are for atoms at rest. Velocities are for the γ ray of 37.13 keV. The coupling is eQVzz, for the ground level's tabulated quadrupole moment Q of −543 mb (Stone, IAEA, INDC(NDS)-0833, 2021).", "The hyperfine field rests on the calculated magnetic order, leaves out its orbital and dipolar parts, and isn't given as a value. At Sb in Pd₂MnSb it was 15% too large (Phys. Rev. C 13, OSTI 7362589).", "Spin–orbit coupling is left out, which can move the gradients at and beside Sb. In our tests it moved some heavy elements' by next to nothing, and Bi's in Bi₂Se₃ by over half.", "The gradients are those of the magnetic state, whose order, uneven filling of the orbitals or slight distortion can give a site a gradient or an asymmetry that the structure's symmetry forbids."], "caution": "The crystal's structure or ground state is in some doubt; see the notes after the results.", "structure": {"cell": {"a": 9.576, "b": 13.727, "c": 6.807, "beta": 122.3}, "sites": [["Ca", "8f", 0.1171, 0.1757, 0.0963], ["Ca", "8f", 0.2068, 0.4373, 0.2829], ["Ge", "4e", 0, 0.9988, 0.25], ["Sb", "4e", 0, 0.6355, 0.25]], "relaxed_in": "r²SCAN", "starting_structure": "a calculated one from the Alexandria database"}, "values": {"sites": {"Sb": {"isomer_shift_mm_per_s": 1.17, "quadrupole_coupling_mm_per_s": -3.09, "Vzz_1e21_V_per_m2": 7.06, "asymmetry": 0.71, "Vzz_axis": "at 57° to its shortest bond (to Ca)", "contact_hyperfine_field_T": null}}}, "ground_state": {"method": "r²SCAN", "program": "dft", "energy_above_hull_meV_per_atom": 102, "magnetic_order": "ferromagnetic"}, "notes_on_the_results": {"notes": ["At Sb the calculation gives a contact hyperfine field of −4.2 T, counted as positive along the crystal's net spin moment.", "The isomer shift is against InSb, from the density at the nucleus by a straight line that is fitted to the measured shifts of 16 sites. How well it ranks similar crystals hasn't been tested.", "The remaining notes are on the crystal's structure and ground state.", "DFT often gives a metal weak moments that the real one lacks, so this one's may not be real."]}, "run_times": {"this_property": ["r²SCAN single point with electric field gradients (12 atoms, 504 k-points, spin-polarised): 4.5 min on 16 vCPUs (Intel Xeon).", "r²SCAN single point with electric field gradients on a coarser k-mesh as a check (12 atoms, 240 k-points, spin-polarised): 1.7 min on 16 vCPUs (Intel Xeon).", "Together these used 99 vCPU-minutes."]}}